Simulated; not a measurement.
{"material": "amorphous Hf₅₂Si₂₆La₂₂ oxide", "nominal_atomic_percent": {"Hf": 17.99, "La": 7.61, "O": 65.4, "Si": 9.0}, "how_its_cells_were_made": "The learned potential PET-MAD-S 1.6 cooled 6 melts of about 100 atoms (starting temperature 4300 to 4500 K) at 94 to 98 K/ps, with its pressure corrected to DFT's, to 45% of their starting temperature, and then to 300 K in a few ps. VASP, in r²SCAN+rVV10 without spin, then relaxed each glass's atoms and volume at 0 K. Springs kept the hot anions from pairing. So fast a quench leaves more disorder than a real glass has, and the composition may really crystallise or unmix.", "cell": "Number 4 of 6. One cell's values scatter about the glass's.", "atoms_in_the_cell": {"Hf": 18, "La": 6, "O": 63, "Si": 9}, "structure": {"method": "A learned potential's quench, last relaxed in r²SCAN+rVV10 by our DFT code.", "cubic_cell_side_angstrom": 10.96, "positions_angstrom": {"Hf": [[3.23, 2.64, 5.59], [1.07, 3.23, 2.93], [10.67, 10.88, 9.9], [6.7, 10.41, 4.58], [10.19, 3.54, 0.12], [3.15, 3.79, 8.39], [4.87, 8.86, 6.74], [8.27, 0.72, 7.12], [10.74, 2.82, 7.71], [10.55, 0.23, 2.25], [5.35, 4.64, 10.69], [9.14, 8.14, 4.56], [2.58, 1.87, 0.19], [4.94, 2.69, 2.4], [1.06, 8.24, 2.94], [2.67, 0.65, 7.94], [7.09, 3.58, 8.25], [5.27, 5.77, 6.51]], "La": [[7.52, 1.14, 10.63], [8.37, 8.59, 1.34], [0.49, 10.63, 5.43], [8.13, 8.37, 7.98], [1.77, 5.95, 5.61], [4.81, 7.4, 3.28]], "O": [[4.02, 2.17, 7.49], [0.02, 8.96, 10.47], [6.51, 3.94, 6.27], [9.95, 1.98, 9.73], [5.01, 9.31, 4.81], [1.01, 6.56, 10.35], [8.87, 6.86, 6.13], [8.89, 10.57, 8.76], [0.21, 8.02, 4.91], [6.03, 7.81, 1.28], [0.82, 10.89, 8.22], [5.39, 0.32, 3.09], [10.72, 7.13, 1.81], [9.34, 10.75, 0.6], [3.31, 0.25, 9.95], [7.84, 3.22, 3.97], [8.75, 6.61, 3.21], [7.0, 1.37, 5.55], [9.48, 2.37, 1.73], [6.9, 2.26, 1.83], [2.25, 3.88, 4.34], [6.87, 1.55, 8.45], [5.14, 9.09, 9.86], [3.68, 3.57, 10.41], [6.13, 7.4, 7.42], [1.62, 3.0, 6.89], [6.62, 10.4, 0.92], [7.45, 7.91, 10.13], [8.92, 9.85, 5.76], [4.0, 9.88, 1.07], [1.02, 3.38, 0.84], [10.86, 4.84, 3.2], [2.91, 2.4, 2.22], [5.2, 4.53, 8.5], [6.64, 10.04, 6.74], [1.25, 10.23, 3.13], [2.56, 8.71, 9.86], [8.72, 2.78, 7.42], [5.09, 4.48, 1.7], [10.23, 1.2, 6.58], [7.07, 3.65, 10.29], [7.38, 8.84, 3.65], [8.48, 0.64, 3.3], [0.25, 1.62, 3.63], [5.73, 5.98, 4.66], [5.07, 6.51, 10.27], [2.5, 7.1, 3.73], [0.89, 0.66, 0.56], [10.45, 4.61, 6.57], [2.52, 0.78, 5.81], [3.57, 9.93, 7.65], [10.48, 6.7, 8.08], [1.94, 5.48, 8.18], [3.65, 4.52, 6.42], [4.74, 1.36, 0.79], [8.21, 5.33, 8.08], [10.79, 4.42, 9.31], [3.79, 7.18, 6.29], [9.95, 9.35, 2.98], [9.33, 5.08, 1.01], [1.86, 2.31, 9.25], [5.13, 2.79, 4.44], [2.06, 8.14, 1.23]], "Si": [[5.21, 10.88, 1.52], [3.72, 9.69, 10.4], [5.9, 7.83, 10.63], [9.45, 5.73, 7.14], [0.6, 5.83, 8.99], [9.9, 5.84, 2.34], [1.36, 8.08, 10.77], [8.21, 2.14, 2.77], [6.68, 2.89, 5.07]]}}, "density": {"method": "The volume that VASP's r²SCAN+rVV10 gave after the learned potential's quench.", "known_error": "It was 4% from the measured density (root mean square) in 45 oxide glasses and dense films.", "g_per_cm3": 6.69}, "thermal_conductivity": {"method": "Calculated by the harmonic theory of Allen and Feldman, in r²SCAN+rVV10 without spin, by our plane-wave PAW DFT code. That relaxed the cell's atoms again at its volume, to 0.003 eV/Å, and found its force constants by perturbation theory, at 500 eV and Γ. They were interpolated to 4×4×4 wavevectors, with the long-ranged forces of the Born charges. A mode's diffusivity sums its couplings to the others by the heat flux, and we gave that sum's delta function a Gaussian's standard deviation of 1.2 meV, which is four spacings of the lower half of the modes. The modes have Bose–Einstein statistics, and the structure is frozen at every temperature. Anharmonicity, the long free paths of sound waves, any electrons' heat and a film's interfaces are left out.", "known_error": "It usually reads low, and it failed its check on films. For about 55 bulk oxide glasses at room temperature, it gave a median 0.8 of the measured value, and 0.65 to 1.1 for eight in ten. About a quarter of those were measured as diffusivities, which we multiplied by our own heat capacities. For 19 oxide and nitride films the median was 0.8 too, but that range was 0.5 to 1.6, and it predicted the changes between one laboratory's films no better than assuming none. In–Zn and In–Ga–Zn oxides read 0.45 to 0.75, and no oxide of Hf or Zr could be checked. Other temperatures are nearly unchecked, and the cold values can be much lower still, as Si₃N₄'s was at 100 K.", "at_300_k_w_per_m_k": 0.619, "along_x_y_and_z_at_300_k_w_per_m_k": [0.594, 0.599, 0.664], "by_temperature_w_per_m_k": {"100 K": 0.321, "150 K": 0.429, "200 K": 0.513, "250 K": 0.574, "300 K": 0.619, "400 K": 0.677, "500 K": 0.711, "600 K": 0.731}}, "dielectric_response": {"method": "Perturbation theory in r²SCAN+rVV10 by our DFT code, on a shifted 2×2×2 mesh, with the ions' part from the harmonic modes at Γ. One soft mode can dominate that part in a cell.", "known_error": "These weren't themselves checked against measurements. In 356 oxide cells both constants were a median 2% above those of a method in VASP, whose static constant erred by about 25% against measured oxides. That one was 1.6 to 1.8 times too high for five of nine films with much La or Zr, and only 0.4 to 0.6 of the four highest measured constants, those of Nb₂O₅, SrTa₂O₆, LaLuO₃ and a bismuth borate.", "electronic_dielectric_constant": 3.58, "static_dielectric_constant": 16.8, "mean_born_charges_e": {"Hf": 4.66, "La": 4.13, "O": -2.22, "Si": 3.45}}, "run_times": ["r²SCAN+rVV10 relaxation, perturbation theory with a field and Allen–Feldman sums in our DFT code (96 atoms): 622 s on 16 vCPUs (AMD EPYC)."]}